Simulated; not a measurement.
{"formula": "LiTaO3", "space_group": "R3c", "property": "point defect", "of": {"defect": "interstitial Ta"}, "method": {"name": "r²SCAN supercell at one k-point, searched from several starting structures in PBEsol, relaxed in VASP, given its energies by single points in our DFT code, corrected for its size, and set against HSE06's band edges, with VASP's changes of energy in a larger supercell of 190 atoms", "program": "VASP 6.6.1 for the supercells' structures, with our DFT code for their energies, our DFT code for the band edges and the permittivity, and pydefect 0.10.1 for the correction", "known_error": "This sort of defect wasn't checked systematically, but donors' levels deeper than 0.1 eV were 0.4 eV from measured ones on average, and anion vacancies' 0.6 eV; formation energies were 0.5 eV off for Schottky and Frenkel pairs, nearly all in halides, and a like calculation of neutral oxygen vacancies was 0.8 eV off; those tests had no larger supercell. All those tests but the oxygen vacancies' had VASP's energies for the supercells, and not our DFT code's. The cells weren't relaxed again in our DFT code, which would usually change the energies only slightly. A capture's relaxation and emission peak are more sensitive to that."}, "notes": ["Charges from +5 to +1 were calculated, in a supercell of 80 atoms whose images lie 10.3 Å apart. There, at one mean-value k-point, away from Γ, VASP relaxed 17 defect structures with PBEsol, and then, with r²SCAN, the best at each charge that the defect held. A relaxation stops, often at its first step in the second functional, once it is predicted to gain under 4 meV more in the first or 8 meV in the second, and that gain is counted. One that runs out of steps may have up to 50 meV left. The size correction (after Kumagai and Oba) uses a static permittivity of 33 to 39 by axis.", "The remaining notes are on the crystal's structure and ground state.", "In a wide-gap oxide of Ti, V, Nb, Ta, Mo or W, the gap in r²SCAN is typically 0 to 15% below the measured edge of absorption, by our tests.", "With spin–orbit coupling a gap in r²SCAN is usually too narrow, so it needn't be nearer the real one than the gap without."], "caution": "Some of these results are doubtful; see the notes after them.", "structure": {"cell": {"a": 5.136, "c": 13.8}, "sites": [["Li", "6a", 0, 0, 0], ["Ta", "6a", 0, 0, 0.2168], ["O", "18b", 0.0471, 0.3437, 0.2856]], "relaxed_in": "r²SCAN", "starting_structure": "a measured one from the Crystallography Open Database"}, "values": {"host_band_gap_eV": 5.38, "stable_charges": null, "transition_levels": [{"charges": "+5/+4", "above_valence_band_eV": null, "below_conduction_band_eV": null}, {"charges": "+4/+3", "above_valence_band_eV": null, "below_conduction_band_eV": null}, {"charges": "+3/+1", "above_valence_band_eV": null, "below_conduction_band_eV": null}], "formation_energy_with_fermi_level_at_valence_band_top_eV": {"+5": -18.63, "+4": -14.29, "+3": -9.92, "+2": null, "+1": -0.76}, "formation_energy_with_fermi_level_in_mid_gap_eV": -5.17, "growth_for_these_energies": {"favours_the_defect": "most", "chemical_potentials_from_elements_at_0_K_eV": {"Ta": -0.07}, "in_equilibrium_with": ["solid LiTa₄O₈ (structure by analogy)", "solid LiTaO₂ (structure by analogy)"]}, "opposite_growth": {"chemical_potentials_from_elements_at_0_K_eV": {"Ta": -8.5}, "in_equilibrium_with": ["O₂ gas at 1000 K and 1 bar", "solid Li₃TaO₄ from the Materials Project"], "adds_to_formation_energy_eV": 8.43}, "unpaired_electrons": {"+5": 0, "+4": 1, "+3": 0, "+1": 0}}, "ground_state": {"method": "r²SCAN", "program": "our DFT code", "energy_above_hull_meV_per_atom": 0, "magnetic_order": "none"}, "notes_on_the_results": {"notes": ["Aligned by the mean electrostatic potential, HSE06's valence-band top lies 0.73 eV below r²SCAN's, and its conduction-band bottom 0.31 eV above r²SCAN's, whose gap is 4.35 eV with the supercell's settings. These values leave out spin–orbit coupling, which narrows the ground state's gap by 0.13 eV. Unless it is said below, a deep level stays put while those edges move, so its depth changes by that edge's shift.", "The formation energies and levels are from single points in our DFT code with r²SCAN, at the same k-point, on the structures that VASP relaxed: the perfect cell's and the defect's at charges of +5, +4, +3, +2 and +1. The elements' energies are our DFT code's too, as the chemical potentials are. The structures, the spins, the orbitals that decide which states count, the band masses, the changes in the larger supercell and the relaxation that follows a capture are VASP's. So are r²SCAN's own gap and band edges above, and the energy by which the perfect crystal traps a carrier, which therefore compares only roughly with the energies here.", "With r²SCAN, VASP also relaxed the states that are stable or nearly so in a larger supercell, of 190 atoms whose images lie 13.7 Å apart, and corrected them likewise. That changed their energies by +0.22 eV at +5, +0.01 eV at +4, +0.04 eV at +3, +0.02 eV at +2 and −0.02 eV at +1. The results include those changes, while the structures, the relaxation that follows a capture and any other state's energy are the first cell's. A still larger cell might move the formation energy by up to as much again, either way.", "A charge between +3 and +1 may be stable too. It isn't known whether the defect can turn negative.", "At a charge of +3, it has 6 O at 1.96 to 2.19 Å, and one Li atom has moved 3.2 Å away from it. At a charge of +4, with one unpaired electron and 52% of the atoms' spin on one Ta, it has 6 O at 1.94 to 2.14 Å, and one Li atom has moved 3.1 Å away from it. At a charge of +1, it has 6 O at 2.06 to 2.20 Å, and one Li atom has moved 3.1 Å away from it. At a charge of +5, it has 6 O at 1.93 to 2.11 Å, and one Li atom has moved 3.1 Å away from it.", "From its element at 0 K, whatever else that would form, it costs 0.07 eV less.", "No figures are given for its capture of a hole at a charge of +4, since the larger supercell changed the energies of the two charges very unequally, but the atoms' relaxation between them was calculated only in the smaller one.", "Where Ta has a partly filled d or f shell, its levels are less sure, since r²SCAN misplaces such a shell. At a charge of +5 the correction for the cell's size is 2.0 eV. It takes the charge as a point, and hasn't been tested here at so high a charge, so what rests on that state is less sure than usual.", "These further numbers aren't settled. With a calculated band mass of 1.7 free-electron masses, a hydrogen-like model would bind the electron at a charge of 0 by roughly 0.016 eV.", "No charge more negative than +1 was calculated. The defect may rearrange again to take more carriers, so which of those are stable isn't known.", "These numbers aren't settled, and are only for information. With the Fermi level at the valence-band top, the formation energy came out at 4.61 eV or less at a charge of 0. A bound isn't a run's energy, but that of the next charge with a weakly bound carrier added.", "O₂ is taken as no richer than at 1000 K and 1 bar, and all else is at 0 K. With the Fermi level near enough to the valence-band top its energy is below zero, so it would form until it had pushed the Fermi level back.", "The size correction reaches 2.0 eV in the first supercell, so the energy at a charge of +5 is less sure. The charge +4 is stable by only 0.01 eV, which is within this method's error, so it may not be stable at all. Each charge's spin was chosen in PBEsol, at a k-point that splits degenerate levels, so a higher one may be the true one. Only its likeliest places were calculated, so a lower one may have been missed. At a charge of +3, +4, +1 and +5 it has pushed one Li so far that it may have taken that atom's site, and left that atom as the interstitial. The two may then cost less apart. Only the nearest neighbours are listed, so longer bonds may be left out. In such a compound of Ta, HSE06's gap may be too wide as well as too narrow, and the levels' depths err with it. The edges' error also passes into the formation energies of charged states, and of those with a shallow or localised carrier.", "At some charges this defect may be lower with a carrier that traps itself beside it, since such a trap wasn't sought at every charge. So the values that this is likeliest to change aren't given, and the others are for the structures that were found.", "The remaining notes are on the crystal's structure and ground state.", "Learned potentials relaxed some other structures of this formula and put them higher, and DFT didn't calculate them, so one may still be lower."]}, "run_times": {"this_property": ["Our DFT code, r²SCAN single point, 7 runs: from 4 s (10 atoms, 108 k-points) to 41 s (81 atoms, 1 k-point, spin-polarised, charged cell) on 4 vCPUs (Intel Xeon), summing to 2.6 min.", "Our DFT code, HSE06 single point with band energies (10 atoms, 4×4×4 k-mesh, bands at 3 k-points): 14 s on 16 vCPUs (Intel Xeon).", "Our DFT code, r²SCAN single point with band energies (10 atoms, 6×6×6 k-mesh, bands at 4 k-points): 6 s on 4 vCPUs (AMD EPYC 9R45).", "Our DFT code, r²SCAN DFPT Γ-point phonons, permittivity and Born charges with their ground state (10 atoms, 108 k-points, 108-point k-mesh for the density and further k-points of its own for the field's response): 42 s on 4 vCPUs (Intel Xeon Platinum 8259CL).", "pydefect, finite-size charge corrections, 32 runs: 1 to 3 s each on 4 vCPUs, summing to 66 s.", "Its runs, timed or not, include those on the perfect crystal, and any on an element, but not those behind its hull of competing phases."]}}